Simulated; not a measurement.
{"material": "amorphous SiO₂/largely crystalline HfO₂ with an oxide layer of 75% Nd and 25% Dy", "family": "dipole layers between amorphous silica and largely crystalline hafnia", "design": {"dopant": "Dy", "codopant": "Nd", "share": 75}, "added_cations_1e14_per_cm2": {"Dy": 1.81, "Nd": 5.44}, "method": "Learned potentials made this structure. NEP89 quenched the two films, and PET-MAD relaxed them, and then, with every mass set to 25 u, melted the middle of the stack at 5000 K, held it at 3200 K for 4.5 ps, cooled it to 1400 K in 9 ps and then to 100 K, and relaxed it. r²SCAN in our DFT code at 500 eV (PAW, Γ point, dipole correction) then relaxed it for up to 12 steps, towards 0.12 eV/Å. Atoms tagged 0 stayed where the potentials put them, and those tagged 2 moved as one body. The undoped stacks' and crystalline oxides' values were calculated beforehand in our DFT code, with the same PAW files. A threshold shift is the vacuum step of a blank, which is the same stack with a layer of HfO₂, less this stack's. The learned potential is poor for open 4f shells, so it melted Y in place of Dy, and only the DFT relaxation tells the two apart. There Dy is trivalent, with its 4f electrons held in the core, so their levels are left out of the gap. The learned potential is poor for open 4f shells, so it melted La in place of Nd, and only the DFT relaxation tells the two apart. There Nd is trivalent, with its 4f electrons held in the core, so their levels are left out of the gap.", "check_against_measurements": "This method missed its check: for six elements, differences between mean shifts were 0.32 V off, where 0.25 was allowed and predicting no change gives 0.44. That supports a large change's direction, and not its size. The other quantities are unchecked. Measured with Dy alone, in other stacks: about −0.25 V from a 1 nm cap, of which an unknown share reached the interface (Van Elshocht et al., Journal of Vacuum Science and Technology B 27, 209, 2009). No measured shift was compared for Nd.", "limits": "There is no silicon channel, gate metal or fixed charge, and the layer was put at the interface by hand. The potentials have no explicit long-range electrostatics. PET-MAD's energies favour large dipoles more than r²SCAN's do, so it probably exaggerates differences between layers. The slab's free faces can set its gap. The melt's height is fixed by an assumed volume for each oxide, which the added thickness mostly repeats.", "note": "This is one small glass. Its step scatters from glass to glass by 0.6 to 1.2 V, depending on the layer, so only the mean of many is a prediction. A state's shares are as our DFT code divides it among the atoms, and another division would give other shares.", "caution": "Some of these results are doubtful; see the notes after them.", "zero_of_the_shifts": "The blank only adds HfO₂ to HfO₂, which should shift nothing, yet its vacuum step lies 0.26 ± 0.05 V from that of the stack with no layer, for an unknown cause. So the zero of these shifts is unsure by about that much, and those from the blank were mostly more negative than the measured ones.", "threshold_shift_of_all_cells_V": {"mean": -0.584, "standard_error": 0.072, "cells": 128, "mean_from_the_stack_with_no_layer": -0.319}, "r2SCAN": {"vacuum_step_hafnia_less_silica_eV": -0.285, "slab_gap_eV": 3.722, "highest_filled_state_shares": {"Si": 0.0, "O": 0.94, "Hf": 0.03, "Nd": 0.02, "Dy": 0.01}, "lowest_empty_state_shares": {"Si": 0.16, "O": 0.67, "Hf": 0.01, "Nd": 0.16, "Dy": 0.0}, "threshold_shift_V": -1.408, "largest_force_left_eV_per_angstrom": 0.077, "dopants": {"Dy": {"effective_coordination_number": 5.73, "oxygen_bond_angstrom": 2.283, "share_of_its_oxygens_on_Si": 0.17, "share_of_its_oxygens_on_Hf": 0.83}, "Nd": {"effective_coordination_number": 5.44, "oxygen_bond_angstrom": 2.378, "share_of_its_oxygens_on_Si": 0.44, "share_of_its_oxygens_on_Hf": 0.69}}, "Si_O_Si_bridges": 41, "oxygens_on_one_Si": 14, "O_O_bonds": 0}, "structure_from_the_learned_potentials": {"cell_angstrom": [10.5, 10.5, 30.0], "elements": "Si O O O O O Si O O O O O Si Si O Si O O O Si O O O Si O Si Si Si O O Si Si O Si Si Si O O O Si Si O Si O O Si O O O O O Si O Si O O O O Si O Si O Si O O O O O O O O O O O O O O O Hf Hf O O O O O Hf Hf Hf Hf O O O O O O O Hf O Hf Hf O Hf O Hf Hf O O O O O Hf O O O O O O Hf O O O Hf O O Hf Hf O Hf O O Hf O Hf Hf O Hf O O O O O O Hf Hf O Nd Nd O Nd Nd O O O O O O O Nd Dy O O O Dy Nd", "tags": "11011111001111111000010010000111011000100000100000101010101000101110011111122212122121211121221121222221222111211212211212111112221221221112221111111111111111111111", "positions_angstrom": [[3.221, 3.502, 12.709], [2.156, 5.62, 15.751], [5.498, 1.942, 8.057], [3.056, 0.051, 12.387], [5.686, 2.176, 17.347], [2.859, 6.386, 10.867], [1.987, 6.097, 9.541], [5.606, 0.141, 11.85], [8.62, 5.064, 6.958], [3.021, 6.167, 8.264], [0.047, 2.226, 10.292], [7.42, 7.368, 11.929], [4.252, 0.965, 11.688], [4.269, 6.241, 11.769], [10.269, 4.2, 14.77], [7.76, 6.902, 13.468], [5.542, 5.942, 10.81], [2.45, 4.68, 6.055], [6.457, 4.384, 8.286], [3.416, 8.642, 6.519], [3.221, 0.674, 7.697], [7.935, 6.041, 9.626], [1.993, 8.897, 7.315], [6.089, 3.212, 7.235], [6.469, 6.65, 14.371], [8.752, 9.887, 7.58], [2.376, 6.126, 6.749], [6.188, 8.374, 8.07], [5.011, 3.895, 6.232], [3.875, 1.368, 10.129], [10.233, 5.005, 13.388], [0.761, 3.61, 10.817], [9.232, 0.253, 6.28], [6.826, 6.896, 10.491], [1.546, 6.787, 14.858], [0.744, 7.982, 7.841], [3.233, 3.182, 8.05], [9.786, 8.64, 7.752], [1.055, 7.473, 9.391], [7.53, 5.58, 8.074], [8.826, 3.444, 6.859], [0.48, 1.343, 7.898], [0.002, 1.269, 6.338], [3.533, 9.895, 5.488], [10.319, 4.211, 11.987], [3.462, 3.5, 6.451], [7.404, 2.807, 6.387], [4.726, 8.61, 7.452], [8.807, 0.345, 8.899], [3.287, 2.171, 5.544], [8.554, 8.223, 14.005], [3.953, 1.818, 8.599], [5.975, 8.655, 16.594], [2.821, 0.724, 6.091], [3.222, 2.471, 16.439], [9.991, 2.781, 5.931], [1.033, 4.789, 9.68], [9.069, 2.975, 8.401], [4.529, 3.257, 17.016], [6.768, 6.92, 7.651], [9.789, 1.638, 8.958], [0.836, 6.633, 6.911], [9.956, 8.716, 14.74], [7.237, 9.408, 7.406], [4.365, 2.383, 12.495], [3.953, 4.969, 12.718], [0.429, 9.441, 13.668], [3.229, 7.18, 5.838], [1.272, 0.677, 5.577], [0.171, 7.436, 15.464], [8.158, 1.985, 14.363], [6.308, 8.251, 9.7], [3.205, 9.645, 16.755], [3.986, 0.301, 18.746], [0.76, 2.054, 20.335], [10.058, 5.382, 24.462], [2.0, 5.388, 24.502], [7.568, 3.64, 22.694], [1.451, 3.619, 15.795], [0.852, 0.132, 24.082], [8.84, 1.811, 20.933], [10.095, 3.632, 22.505], [2.002, 8.881, 24.502], [9.101, 0.508, 18.684], [4.802, 5.394, 24.444], [10.278, 0.08, 20.343], [3.433, 8.887, 22.967], [9.941, 3.563, 20.47], [2.287, 5.403, 18.957], [3.577, 5.363, 20.751], [4.804, 1.893, 24.445], [1.071, 8.857, 20.661], [10.094, 7.134, 22.506], [4.843, 7.139, 22.485], [3.696, 1.923, 20.831], [6.586, 7.426, 19.239], [8.686, 5.39, 22.99], [7.356, 0.432, 16.74], [8.685, 1.89, 22.989], [0.853, 7.134, 24.084], [7.571, 7.142, 22.694], [6.093, 0.142, 24.077], [4.802, 8.891, 24.441], [5.229, 10.469, 16.983], [0.854, 3.633, 24.084], [2.314, 0.134, 22.684], [4.842, 3.637, 22.489], [6.474, 10.38, 19.013], [0.876, 5.139, 20.34], [8.923, 5.497, 20.92], [6.095, 3.641, 24.077], [6.142, 5.184, 20.333], [4.146, 8.868, 20.651], [7.242, 5.392, 24.506], [1.355, 4.013, 17.812], [2.317, 3.637, 22.687], [10.058, 8.89, 24.461], [9.061, 1.204, 15.85], [8.404, 3.687, 19.156], [2.004, 1.883, 24.502], [6.181, 2.152, 20.117], [6.095, 7.141, 24.074], [1.337, 7.084, 18.744], [2.357, 3.218, 14.014], [5.001, 6.982, 20.289], [7.772, 5.652, 19.116], [9.232, 6.97, 18.755], [3.434, 1.886, 22.97], [7.245, 1.893, 24.512], [7.567, 0.143, 22.695], [4.893, 3.624, 20.423], [7.242, 8.893, 24.508], [3.433, 5.389, 22.969], [5.089, 0.336, 20.369], [2.314, 7.137, 22.682], [8.685, 8.892, 22.988], [0.633, 1.733, 15.948], [4.028, 3.872, 18.509], [4.81, 0.266, 15.006], [4.841, 0.14, 22.488], [10.062, 1.884, 24.458], [10.093, 0.13, 22.503], [10.424, 7.201, 20.372], [7.588, 1.792, 18.571], [1.046, 10.416, 18.702], [8.119, 8.928, 18.018], [2.144, 1.812, 18.612], [9.011, 8.909, 20.735], [7.407, 3.938, 15.298], [5.828, 9.36, 13.63], [7.168, 5.586, 17.179], [4.356, 7.707, 12.411], [2.231, 3.35, 11.411], [5.034, 4.396, 16.01], [3.968, 6.789, 18.525], [8.481, 2.766, 16.92], [2.561, 7.94, 14.377], [2.401, 0.226, 15.041], [5.357, 6.592, 16.611], [9.553, 9.682, 15.938], [8.689, 5.579, 13.438], [0.898, 6.172, 13.382], [2.542, 8.892, 18.845], [2.041, 8.519, 12.194]]}, "structure_after_r2SCAN": {"cell_angstrom": [10.5, 10.5, 30.0], "elements": "Si O O O O O Si O O O O O Si Si O Si O O O Si O O O Si O Si Si Si O O Si Si O Si Si Si O O O Si Si O Si O O Si O O O O O Si O Si O O O O Si O Si O Si O O O O O O O O O O O O O O O Hf Hf O O O O O Hf Hf Hf Hf O O O O O O O Hf O Hf Hf O Hf O Hf Hf O O O O O Hf O O O O O O Hf O O O Hf O O Hf Hf O Hf O O Hf O Hf Hf O Hf O O O O O O Hf Hf O Nd Nd O Nd Nd O O O O O O O Nd Dy O O O Dy Nd", "tags": "11011111001111111000010010000111011000100000100000101010101000101110011111122212122121211121221121222221222111211212211212111112221221221112221111111111111111111111", "positions_angstrom": [[3.214, 3.517, 12.628], [2.1, 5.671, 15.763], [5.498, 1.942, 8.057], [3.06, 0.046, 12.322], [5.684, 2.409, 17.081], [2.834, 6.393, 10.853], [1.97, 6.097, 9.529], [5.641, 0.12, 11.83], [8.62, 5.064, 6.958], [3.021, 6.167, 8.264], [0.055, 2.222, 10.281], [7.432, 7.48, 11.832], [4.302, 0.944, 11.675], [4.27, 6.244, 11.712], [10.204, 4.334, 14.696], [7.83, 7.029, 13.351], [5.548, 5.946, 10.759], [2.45, 4.68, 6.055], [6.457, 4.384, 8.286], [3.416, 8.642, 6.519], [3.221, 0.674, 7.697], [7.943, 6.058, 9.608], [1.993, 8.897, 7.315], [6.089, 3.212, 7.235], [6.526, 6.851, 14.246], [8.752, 9.887, 7.58], [2.376, 6.126, 6.749], [6.188, 8.374, 8.07], [5.011, 3.895, 6.232], [3.904, 1.356, 10.114], [10.214, 5.091, 13.294], [0.773, 3.619, 10.769], [9.232, 0.253, 6.28], [6.82, 6.923, 10.453], [1.576, 6.836, 14.802], [0.744, 7.982, 7.841], [3.233, 3.182, 8.05], [9.786, 8.64, 7.752], [1.044, 7.474, 9.385], [7.53, 5.58, 8.074], [8.826, 3.444, 6.859], [0.48, 1.343, 7.898], [0.002, 1.269, 6.338], [3.533, 9.895, 5.488], [10.351, 4.246, 11.932], [3.462, 3.5, 6.451], [7.404, 2.807, 6.387], [4.726, 8.61, 7.452], [8.807, 0.345, 8.899], [3.287, 2.171, 5.544], [8.736, 8.285, 13.811], [3.953, 1.818, 8.599], [5.929, 8.881, 16.159], [2.821, 0.724, 6.091], [3.177, 2.636, 16.273], [9.991, 2.781, 5.931], [1.008, 4.795, 9.614], [9.069, 2.975, 8.401], [4.507, 3.467, 16.75], [6.768, 6.92, 7.651], [9.789, 1.638, 8.958], [0.836, 6.633, 6.911], [10.041, 8.829, 14.664], [7.237, 9.408, 7.406], [4.344, 2.384, 12.457], [3.97, 4.971, 12.653], [0.583, 9.569, 13.662], [3.229, 7.18, 5.838], [1.272, 0.677, 5.577], [0.255, 7.568, 15.409], [8.216, 2.153, 14.153], [6.28, 8.271, 9.679], [3.172, 9.846, 16.448], [3.976, 0.544, 18.422], [0.705, 2.252, 20.141], [9.962, 5.621, 24.126], [1.905, 5.627, 24.165], [7.473, 3.878, 22.357], [1.343, 3.684, 15.697], [0.757, 0.371, 23.746], [8.736, 2.04, 20.544], [9.999, 3.87, 22.168], [1.906, 9.12, 24.165], [9.088, 0.671, 18.356], [4.707, 5.633, 24.107], [10.252, 0.311, 20.019], [3.337, 9.125, 22.63], [9.946, 3.807, 20.13], [2.19, 5.64, 18.604], [3.506, 5.62, 20.406], [4.708, 2.132, 24.108], [0.996, 9.088, 20.335], [9.999, 7.372, 22.169], [4.748, 7.377, 22.148], [3.621, 2.184, 20.496], [6.397, 7.552, 18.66], [8.59, 5.628, 22.653], [7.281, 0.6, 16.494], [8.59, 2.128, 22.653], [0.757, 7.373, 23.747], [7.475, 7.38, 22.357], [5.998, 0.381, 23.74], [4.707, 9.13, 24.104], [5.186, 10.716, 16.659], [0.759, 3.872, 23.748], [2.219, 0.373, 22.347], [4.747, 3.876, 22.152], [6.468, 10.572, 18.822], [0.83, 5.408, 20.052], [8.873, 5.735, 20.592], [6.0, 3.879, 23.74], [6.094, 5.458, 20.052], [4.079, 9.092, 20.294], [7.147, 5.63, 24.17], [1.192, 4.07, 17.708], [2.222, 3.876, 22.35], [9.962, 9.129, 24.125], [9.023, 1.327, 15.653], [8.373, 3.926, 18.871], [1.909, 2.122, 24.165], [6.105, 2.394, 19.837], [6.0, 7.38, 23.737], [1.252, 7.319, 18.416], [2.28, 3.262, 13.892], [4.894, 7.203, 19.936], [7.738, 5.867, 18.816], [9.141, 7.227, 18.438], [3.338, 2.125, 22.633], [7.15, 2.132, 24.175], [7.471, 0.382, 22.358], [4.867, 3.884, 20.116], [7.147, 9.132, 24.171], [3.338, 5.628, 22.633], [5.03, 0.568, 20.062], [2.219, 7.375, 22.346], [8.589, 9.131, 22.651], [0.603, 1.808, 15.715], [3.989, 4.12, 18.214], [4.78, 0.509, 14.738], [4.746, 0.378, 22.152], [9.967, 2.122, 24.121], [9.998, 0.369, 22.166], [10.353, 7.445, 20.047], [7.6, 1.995, 18.393], [1.071, 10.717, 18.432], [8.004, 9.172, 17.785], [2.211, 2.062, 18.509], [8.921, 9.132, 20.394], [7.387, 4.066, 15.131], [5.688, 9.267, 13.627], [7.225, 5.663, 16.884], [4.364, 7.724, 12.307], [2.269, 3.38, 11.294], [5.028, 4.592, 15.738], [3.856, 7.002, 18.2], [8.477, 2.9, 16.708], [2.674, 7.877, 14.278], [2.398, 0.534, 14.76], [5.433, 6.784, 16.491], [9.458, 9.764, 15.808], [8.665, 5.644, 13.274], [0.89, 6.25, 13.319], [2.485, 9.132, 18.475], [2.089, 8.5, 12.196]]}, "notes_on_the_results": {"known_limit": "Where our DFT code holds a lanthanide's 4f shell in the core, it uses pslibrary's PAW files with an added f projector. That projector was set by agreement with VASP, so a repeat in VASP isn't wholly independent. "}, "run_times": ["melt and quench of 2 cells with the learned potential PET-MAD, 64 runs (164 atoms): 2,217 to 6,336 s each on 4 vCPUs (AMD EPYC, Intel Xeon).", "r²SCAN relaxation in our DFT code, 128 runs (164 atoms): 153 to 1,060 s each on 16 vCPUs (AMD EPYC, Intel Xeon).", "HSE06 single point in our DFT code, 4 runs (164 atoms): 430 to 1,171 s each on 16 vCPUs (AMD EPYC, Intel Xeon)."]}